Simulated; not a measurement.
{"material": "AlN with Lu on 33.3% of the cation sites, as a (0001) film at +1% biaxial strain", "series": ["AlN with 16 X on cation sites, in a cell of 48 formula units, as a film at +1% strain: the element X changes", "AlN with n Lu on cation sites, in a cell of 48 formula units, as a film at +1% strain: the number n changes", "AlN with 16 Lu on cation sites, in a cell of 48 formula units, as a film: the strain changes"], "method": "Plane-wave PAW DFT in our DFT code, with static nuclei, in a neutral periodic cell of 48 formula units, Al32Lu16N48. Structures were searched with the learned potential PET-MAD, which also proposed the steps, and relaxed on r²SCAN+rVV10's forces at the k-point (¼, ¼, ¼). Values in r²SCAN, PBEsol and LDA are each relaxed again in that functional, on its own lattice, and HSE06's are single points on the r²SCAN+rVV10 structures. Energies, gaps and charges are taken on four k-points that include Γ, after a search for lower electronic states, which also tries spin in the main method, and in the others if the gap is narrow. A gap is between the last filled and the first empty level there, a defect's included. The smooth cutoff is centred at 570 eV, or 510 eV in HSE06. The film is a bulk cell with no surfaces, whose plane is held at this strain from the same composition's stress-free wurtzite phase (positive is tensile). Its height is free. The cations are in one fixed quasi-random arrangement. Coordinations are Hoppe's effective ones, with their weighted bond lengths. The layered structure is the wurtzite's own cell, relaxed with each column's mean buckling held at zero, so it needn't be a minimum. Two cells' levels are lined up by the mean electrostatic potential at their N atoms. There is no vibrational, surface or interface energy.", "known_errors": ["The checks against measurements give mean differences, for r²SCAN+rVV10 unless another method is named. Our marks were set beforehand. A value's is in brackets, and changes between compositions or stresses have to be within 50% of their size, with 80% going the right way.", "The lattice constant a, against AlScN and GaScN films: 0.8% off on 13 values (mark 1%); the changes are 31% off; 9 of 9 go the right way. This met our marks.", "The ratio c/a, against AlScN, AlBN, GaScN and ZnMgO films: 0.9% off on 20 values (mark 1.5%); the changes are 33% off; 12 of 12 go the right way. This met our marks.", "The HSE06 gap, against AlScN, AlBN, AlYN and ZnMgO films: 12% off on 13 values (mark 10%); the changes are 39% off; 7 of 8 go the right way. This missed our marks.", "The dopant's share past which rock salt is lower than wurtzite, against where it first appears in films: 33% off on 4 values (mark 25%). This missed our marks. It's 49% against 35 to 40% in AlScN, 37% against 58% in ZnMgO, and 19% against 30% in AlCrN.", "Other dopants weren't checked, nor the effects of vacancies or strain.", "VASP's r²SCAN+rVV10 differs by 1% on 7 energies (of 339 meV per formula unit on average).", "In undoped crystals, on 33 energies (of 350 meV per formula unit on average), the differences from the RPA are 3% for r²SCAN+rVV10, 5% for r²SCAN, 9% for PBEsol, 6% for LDA and 4% for HSE06.", "A doped cell's stress-free phases are searched twice, the second time harder. So a lower form may remain.", "Another quasi-random arrangement of the dopants changed 36 energies between phases by 5% on average, and 27 meV per formula unit at most."], "energy_over_the_wurtzite_phase_meV_per_formula_unit": {"layered hexagonal (held flat)": {"r²SCAN+rVV10": 257.2, "r²SCAN": 265.2, "PBEsol": 220.5, "LDA": 221.2, "HSE06": 273.0, "methods_agree_on_the_sign": "yes"}}, "lowest_of_these": {"r²SCAN+rVV10": "wurtzite", "r²SCAN": "wurtzite", "PBEsol": "wurtzite", "LDA": "wurtzite", "HSE06": "wurtzite"}, "changes": {"from": "AlN with Lu on 33.3% of the cation sites, as a (0001) film at 0% biaxial strain", "the layered hexagonal (held flat) phase's energy over the wurtzite phase's, in meV per formula unit": {"r²SCAN+rVV10": -60.6, "r²SCAN": -59.2, "PBEsol": -59.5, "LDA": -62.1, "HSE06": -59.5, "methods_agree_on_the_sign": "yes"}, "the wurtzite phase's gap, in eV": {"r²SCAN+rVV10": -0.07, "r²SCAN": -0.07, "PBEsol": -0.06, "LDA": -0.11, "HSE06": -0.07, "methods_agree_on_the_sign": "yes"}, "the wurtzite phase's last filled and first empty levels, in eV": {"HSE06": [0.03, -0.04]}}, "phases": {"wurtzite": {"search": "PET-MAD relaxed 17 starts, of which 17 kept this phase, and r²SCAN+rVV10 refined 1.", "r²SCAN+rVV10": {"a_A": 3.344, "c_A": 5.052, "c_over_a": 1.511, "mean_u": 0.3976, "least_and_most_buckling_of_a_column_A": [0.26, 0.66], "volume_per_cation_site_A3": 24.47, "by_element": {"Al": {"coordination": 3.9, "bond_A": 1.924, "bader_charge_e": 2.49}, "Lu": {"coordination": 4.1, "bond_A": 2.176, "bader_charge_e": 1.93}, "N": {"coordination": 3.6, "bond_A": 1.97, "bader_charge_e": -2.3}}, "mean_stress_in_the_plane_GPa": 2.8}, "r²SCAN": {"a_A": 3.349, "c_A": 5.068}, "PBEsol": {"a_A": 3.35, "c_A": 5.038}, "LDA": {"a_A": 3.323, "c_A": 4.988}, "gap_eV": {"r²SCAN+rVV10": 3.47, "r²SCAN": 3.49, "PBEsol": 2.94, "LDA": 2.99, "HSE06": 4.22}}, "layered hexagonal (held flat)": {"r²SCAN+rVV10": {"a_A": 3.344, "c_A": 4.633, "c_over_a": 1.385, "mean_u": 0.5, "least_and_most_buckling_of_a_column_A": [0.0, 0.0], "volume_per_cation_site_A3": 22.44, "by_element": {"Al": {"coordination": 3.5, "bond_A": 1.879, "bader_charge_e": 2.5}, "Lu": {"coordination": 4.4, "bond_A": 2.146, "bader_charge_e": 1.9}, "N": {"coordination": 3.4, "bond_A": 1.933, "bader_charge_e": -2.3}}, "mean_stress_in_the_plane_GPa": -17.7}, "r²SCAN": {"a_A": 3.349, "c_A": 4.659}, "PBEsol": {"a_A": 3.35, "c_A": 4.606}, "LDA": {"a_A": 3.323, "c_A": 4.553}, "gap_eV": {"r²SCAN+rVV10": 1.76, "r²SCAN": 1.83, "PBEsol": 1.3, "LDA": 1.2, "HSE06": 2.52}, "last_filled_and_first_empty_levels'_shifts_from_the_wurtzite_phase_eV": {"HSE06": [1.27, -0.43]}}}, "r²SCAN+rVV10_structure_of_the_wurtzite_phase": {"cell_A": [[10.033, 0.0, 0.0], [0.0, 11.586, 0.0], [0.0, 0.0, 10.105]], "fractional_positions": {"Al": "0.9985 0.0141 0.9998; 0.1658 0.2418 0.0010; 0.9964 0.1581 0.2510; 0.9920 0.0104 0.5048; 0.1466 0.2553 0.5028; 0.9928 0.1713 0.7525; 0.1608 0.4116 0.7535; 0.9899 0.6737 0.2627; 0.1521 0.9277 0.2595; 0.9874 0.4946 0.5138; 0.9921 0.6706 0.7438; 0.1565 0.9228 0.7519; 0.3314 0.1690 0.2658; 0.5095 0.4058 0.2631; 0.5149 0.2474 0.4961; 0.3409 0.4938 0.0097; 0.5043 0.7455 0.9974; 0.5161 0.9199 0.2620; 0.5184 0.7505 0.5082; 0.5087 0.9092 0.7446; 0.8320 0.2449 0.9965; 0.6736 0.1583 0.2627; 0.6777 0.9968 0.5054; 0.8329 0.2481 0.5072; 0.6765 0.1631 0.7441; 0.8294 0.4116 0.7495; 0.6567 0.4965 0.9975; 0.8397 0.9219 0.2622; 0.6802 0.5018 0.5089; 0.8284 0.7509 0.5098; 0.6745 0.6677 0.7504; 0.8415 0.9243 0.7441", "Lu": "0.1567 0.4089 0.2347; 0.9934 0.4958 0.9767; 0.1555 0.7580 0.0028; 0.1546 0.7565 0.4909; 0.3357 0.9966 0.0059; 0.5039 0.2539 0.0068; 0.3392 0.9982 0.4826; 0.3277 0.1646 0.7310; 0.5073 0.4162 0.7360; 0.3407 0.6738 0.2388; 0.3303 0.4922 0.4835; 0.3340 0.6702 0.7489; 0.6713 0.9999 0.9944; 0.8305 0.4097 0.2480; 0.8290 0.7591 0.9894; 0.6718 0.6674 0.2471", "N": "0.9958 0.0026 0.1925; 0.1644 0.2234 0.1914; 0.9910 0.1687 0.4422; 0.1349 0.4111 0.4474; 0.9998 0.0108 0.6920; 0.1396 0.2585 0.6904; 0.9990 0.1749 0.9428; 0.1845 0.4045 0.9553; 0.9912 0.5245 0.1886; 0.1485 0.7640 0.2262; 0.9744 0.6538 0.4537; 0.1423 0.9363 0.4421; 0.9962 0.4984 0.7109; 0.1467 0.7617 0.7092; 0.9943 0.6689 0.9256; 0.1492 0.9350 0.9395; 0.3391 0.0010 0.2332; 0.5043 0.2409 0.2252; 0.3281 0.1913 0.4582; 0.5278 0.4096 0.4550; 0.3341 0.9765 0.7020; 0.5213 0.2361 0.6840; 0.3239 0.1715 0.9445; 0.4963 0.4293 0.9469; 0.3508 0.4835 0.2102; 0.5101 0.7747 0.1820; 0.3533 0.6798 0.4592; 0.5306 0.9063 0.4476; 0.3124 0.4902 0.6952; 0.5241 0.7521 0.6931; 0.3410 0.6577 0.9761; 0.5035 0.8956 0.9292; 0.6738 0.0008 0.2125; 0.8332 0.2281 0.1871; 0.6756 0.1606 0.4507; 0.8316 0.4111 0.4642; 0.6729 0.9989 0.6970; 0.8335 0.2489 0.6948; 0.6795 0.1728 0.9298; 0.8076 0.4037 0.9421; 0.6497 0.4875 0.1856; 0.8483 0.7672 0.2046; 0.6728 0.6638 0.4601; 0.8387 0.9172 0.4541; 0.6897 0.5115 0.6941; 0.8329 0.7570 0.7015; 0.6533 0.6548 0.9430; 0.8545 0.9343 0.9287"}}, "run_times": ["one phase's search with PET-MAD, and its r²SCAN+rVV10 relaxations in our DFT code (96 atoms): 219 s on 4 vCPUs (AMD EPYC).", "one phase's search with PET-MAD, and its r²SCAN+rVV10 relaxations in our DFT code (96 atoms): 222 s on 8 vCPUs (Intel Xeon).", "one phase's r²SCAN+rVV10 relaxations in our DFT code as a clamped film, with starts and steps from PET-MAD (96 atoms): 124 s on 8 vCPUs (AMD EPYC).", "one route's r²SCAN+rVV10 relaxations and elastic bands in our DFT code, with starts and steps from PET-MAD (96 atoms): 1,220 s on 8 vCPUs (Intel Xeon).", "r²SCAN+rVV10 single points in our DFT code, with a search for lower electronic states and Bader charges (96 atoms): 724 s on 8 vCPUs (Intel Xeon).", "the phases, bands and saddle relaxed again in r²SCAN, in our DFT code, with steps from PET-MAD (96 atoms): 608 s on 8 vCPUs (AMD EPYC).", "r²SCAN single points in our DFT code, with a search for lower electronic states (96 atoms): 294 s on 8 vCPUs (Intel Xeon).", "the phases, bands and saddle relaxed again in PBEsol, in our DFT code, with steps from PET-MAD (96 atoms): 389 s on 8 vCPUs (AMD EPYC).", "PBEsol single points in our DFT code, with a search for lower electronic states (96 atoms): 282 s on 8 vCPUs (Intel Xeon).", "the phases, bands and saddle relaxed again in LDA, in our DFT code, with steps from PET-MAD (96 atoms): 1,397 s on 8 vCPUs (Intel Xeon).", "LDA single points in our DFT code, with a search for lower electronic states (96 atoms): 58 s on 8 vCPUs (AMD EPYC).", "HSE06 single points in our DFT code, with a search for lower electronic states (96 atoms): 30 s on one H100."]}